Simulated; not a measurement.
{"property": "hyperfine couplings of a paramagnetic defect, as ESR and ENDOR would see them", "host": "zircon, ZrSiO₄", "formula": "ZrSiO4", "defect": "La on a site of Zr next to La on a site of Zr", "symbol": "La_Zr–La_Zr", "charge": -1, "spin_S": "1/2", "method": "Every coupling is calculated by DFT, and not measured, in the plane-wave PAW program VASP 6.6.1 (a patched build), with the tensors as in Szász, Hornos, Marsman and Gali (Phys. Rev. B 88, 075202). Each is under its method's name: the screened hybrid HSE06; DD-PBE0, an unscreened hybrid with a share of 1/ε∞ = 0.257 of exact exchange (with ε∞ from r²SCAN in our DFT code); the meta-GGA r²SCAN; or the GGA PBEsol. With less exact exchange a trapped carrier tends to spread further. The cell has 180 sites, on r²SCAN's lattice from our DFT code, with the Γ point alone, a cutoff of 400 eV and the PAW files La_GW, O, Si_GW and Zr_sv_GW. The starting structure and the spin came from an earlier search over sites, shapes and spins, in r²SCAN and HSE06 in our DFT code. HSE06 relaxed it at that spin, aiming at forces under 0.05 eV/Å. Each method was then made self-consistent at that one structure and spin, from HSE06's orbitals. The contact term includes VASP's perturbative term for the core's polarisation at O, which VASP finds with a GGA's potential in every method. It leaves out the frozen core's polarisation at La, Si and Zr. No quadrupole coupling is given for La, as the field gradient there depends too much on the PAW file or on spin–orbit coupling. The calculation is scalar-relativistic, with no spin–orbit coupling, and so has no g shift and no orbital term. It has no vibrations either. Nuclear spins, moments and abundances are from EasySpin's table, after Stone (IAEA INDC(NDS)-0658 and 0650).", "lab_check": "For nuclei other than transition-metal guests' own, the method passed its check against 73 measured couplings of 45 centres: HSE06's median error in a coupling's size was 7%, with 65 within 30%. DD-PBE0's was 7%, r²SCAN's 10% and PBEsol's 19%. HSE06's median error in 16 measured quadrupole couplings' sizes was 8%, and 58 of 71 centres had the point group of their source's model. Signs weren't checked, and many of the measured values were read from abstracts or from others' tables. Another 8 measured centres have no finished calculation.", "known_error": "In tests in HSE06 on a few centres, the largest coupling of the atom with the most spin changed by up to 7% in a cell twice as large (5 centres, in SiC, AlN, Si₃N₄ and HfO₂), by up to 3% with a higher cutoff and finer grids (9 centres), and by under 1% when relaxed further (10). In the first two of those tests, weaker couplings changed by up to 11% and 6%. All of those were at the Γ point. For five more centres in smaller cells of InGaZnO₄, In₂O₃ and ZnO, three of them at a mean-value point, the higher cutoff and finer grids changed none by over 4%. In narrower gaps the spin reaches further, and the errors are larger: for Se⁺ in Si, in PBEsol, 512 sites on a mesh changed the nearest Si's coupling by about 20%, and a weaker one by over a factor of two. Each PAW file was tested on a few small radicals or free ions, against all-electron X2C in PySCF in the same functional, with the coupling's operator by our own code. Each isotope below has VASP's error in a for the worst test with s-like spin, and for the worst with pure p or d spin, whose a comes from polarisation alone, where there was such a test. Those errors are percentages of the all-electron HSE06 value, and a positive one lies on the side away from zero. With p or d spin, much of r²SCAN's and PBEsol's difference from HSE06 in a is this error in the core's treatment, so b and the atoms' spins compare the functionals more fairly. The field gradients weren't tested in that way. Quadrupole couplings of B, Zn, Ga, Ge and In may be somewhat off. Searching 61 defects again, with three times the random moves, found a lower state at 7 of their 183 stable charges (4%).", "definitions": "Couplings are for H = S·A·I, with the state's whole spin S, and include the sign of the isotope's magnetic moment. The isotropic part a is the contact term. The axial part b is half of the dipolar principal value of largest size, so an axial tensor has a + 2b along its axis and a − b across it. At g = 2, 28.0 MHz splits a line by 1 mT. Vzz is the electric field gradient's principal value of largest size, and η is |Vxx − Vyy|/|Vzz|. In the methods other than HSE06, b and Vzz are from the principal values whose axes lie nearest to HSE06's. An atom's spin is the net spin, in electrons, of all the space that is nearer to it than to any other atom, so a vacancy's is shared among its neighbours. The parts by angular momentum are those within its PAW sphere, which misses much of a diffuse orbital and can take in some of a neighbour's. Places are in Å from the defect's middle. They and the axes are in the Cartesian frame of the primitive cell below. A small v is a vacancy.", "notes": ["A small a of Zr is rough, and wasn't used in finding the point group. The couplings were calculated with VASP's fine grid doubled. "], "structure_in_HSE06": {"in_words": "One La lies on an 8-fold site of Zr, with 8 O at 2.29 to 2.53 Å. One La lies on an 8-fold site of Zr, with 8 O at 2.27 to 2.49 Å. Those two atoms are 3.76 Å apart.", "atoms_as_element_x_y_z_spin": ["La -1.72 0.00 -0.77 0.01", "La 1.72 0.00 0.77 0.01", "O 3.96 0.00 1.15 0.03", "O -3.98 0.00 -1.10 0.05", "O 0.54 -0.01 -1.30 0.12", "O 1.60 -2.29 0.40 0.00", "O 1.62 2.29 0.40 0.00", "O -1.64 2.29 -0.35 0.00", "O -1.65 -2.28 -0.35 0.00", "O -0.60 0.01 1.37 0.43", "O -1.69 1.30 -2.83 0.00", "O -1.70 -1.29 -2.83 0.00", "O 1.63 -1.29 2.87 0.02", "O 1.63 1.29 2.87 0.02", "O 3.04 0.00 -1.34 0.05", "O -3.04 0.00 1.39 0.19"]}, "spin_on_all_atoms_by_element": {"HSE06": {"La": 0.02, "O": 1.02, "Si": -0.02, "Zr": -0.01}, "DD-PBE0": {"La": 0.02, "O": 1.01, "Si": -0.02, "Zr": -0.01}, "r²SCAN": {"La": 0.02, "O": 1.01, "Si": -0.02, "Zr": -0.01}, "PBEsol": {"La": 0.03, "O": 0.99, "Si": -0.01, "Zr": -0.01}}, "isotopes": {"¹³⁹La": {"I": "7/2", "γ/2π_MHz/T": 6.061, "Q_barn": 0.2, "natural_abundance_percent": 99.91, "tests_on_radicals": {"with pure d spin": "none", "with s-like spin": {"all_electron_a_in_HSE06_MHz": 2920, "VASP's_error_percent": {"HSE06": -8, "r²SCAN": -11, "PBEsol": -17}}, "VASP's_error_in_b_in_HSE06_percent": -2}}, "¹⁷O": {"I": "5/2", "γ/2π_MHz/T": -5.774, "Q_barn": -0.0256, "natural_abundance_percent": 0.038, "tests_on_radicals": {"with s-like spin": {"all_electron_a_in_HSE06_MHz": -275, "VASP's_error_percent": {"HSE06": 3, "r²SCAN": 15, "PBEsol": 6}}, "with pure p spin": {"all_electron_a_in_HSE06_MHz": -58.8, "VASP's_error_percent": {"HSE06": 5, "r²SCAN": 69, "PBEsol": 19}}, "VASP's_error_in_b_in_HSE06_percent": 2}}, "²⁹Si": {"I": "1/2", "γ/2π_MHz/T": -8.465, "natural_abundance_percent": 4.6832, "tests_on_radicals": {"with s-like spin": {"all_electron_a_in_HSE06_MHz": -416, "VASP's_error_percent": {"HSE06": 1, "r²SCAN": -5, "PBEsol": 2}}, "with pure p spin": {"all_electron_a_in_HSE06_MHz": -145, "VASP's_error_percent": {"HSE06": 3, "r²SCAN": -15, "PBEsol": 8}}, "VASP's_error_in_b_in_HSE06_percent": -1}}, "⁹¹Zr": {"I": "5/2", "γ/2π_MHz/T": -3.975, "Q_barn": -0.176, "natural_abundance_percent": 11.22, "tests_on_radicals": {"with pure d spin": {"all_electron_a_in_HSE06_MHz": 241, "VASP's_error_percent": {"HSE06": 16, "r²SCAN": 58}}, "with s-like spin": {"all_electron_a_in_HSE06_MHz": -255, "VASP's_error_percent": {"HSE06": -12, "r²SCAN": -9, "PBEsol": -10}}, "VASP's_error_in_b_in_HSE06_percent": 0}}}, "about_the_shells": "No symmetry was imposed on the runs. The approximate point group has those of the crystal's operations that keep the nearby atoms within 0.07 Å (0.2 Å in a flexible network, if its bonds match), and the main spins and their couplings within 15%, in HSE06 or on a mesh if one was run. Spins and tensors are averaged over it, since the supercell and its k-point often have less symmetry than the defect. Where they split like nuclei by more than that, the group found is too low. A shell is the nuclei of one element that lie about as far from the defect's middle and whose principal values match within about 5% of the largest, by symmetry or by chance. Its values are their mean, and its place, neighbours and axis are those of one of them. Only the defect's own atoms, those with the most spin and the most strongly coupled are given, and none that lies nearly as close to the defect's image in the next cell. The values are for one frozen structure, whose spin can be gathered on fewer atoms than ESR finds. A real centre that hops or tunnels between like distortions shows their average, and one on another of the host's sites may differ.", "approximate_point_group": "Cs", "shells": [{"nucleus": "¹³⁹La", "count": 1, "role": "the defect's own", "place_Å": "-1.72 0.00 -0.77", "from_the_nearest_atom_with_the_most_spin_Å": 2.41, "neighbours": "8 O at 2.29 to 2.53 Å", "spin_on_each_atom": {"HSE06": 0.012, "DD-PBE0": 0.012, "r²SCAN": 0.014, "PBEsol": 0.017}, "spin_in_its_sphere_in_HSE06": {"s": 0.002, "p": 0.02, "d": -0.009, "f": 0.001}, "isotropic_a_MHz": {"HSE06": -44.4, "DD-PBE0": -45.7, "r²SCAN": -1.38, "PBEsol": -25.3}, "axial_b_MHz": {"HSE06": 52.4, "DD-PBE0": 52.9, "r²SCAN": 47.2, "PBEsol": 45.3}, "principal_values_in_HSE06_MHz": [-100, -93.1, 60.4], "axis_of_b_in_HSE06": "0.94 0.00 0.33"}, {"nucleus": "¹³⁹La", "count": 1, "role": "the defect's own", "place_Å": "1.72 0.00 0.77", "from_the_nearest_atom_with_the_most_spin_Å": 2.39, "neighbours": "8 O at 2.27 to 2.49 Å", "spin_on_each_atom": {"HSE06": 0.006, "DD-PBE0": 0.006, "r²SCAN": 0.009, "PBEsol": 0.012}, "spin_in_its_sphere_in_HSE06": {"s": 0.001, "p": 0.014, "d": -0.008}, "isotropic_a_MHz": {"HSE06": -12.8, "DD-PBE0": -10.5, "r²SCAN": 2.87, "PBEsol": -18.7}, "axial_b_MHz": {"HSE06": 36.6, "DD-PBE0": 35.9, "r²SCAN": 37.6, "PBEsol": 36.7}, "principal_values_in_HSE06_MHz": [60.3, -51.3, -47.5], "axis_of_b_in_HSE06": "1.00 0.00 0.08"}, {"nucleus": "¹⁷O", "count": 1, "role": "the one with the most spin in HSE06", "place_Å": "-0.60 0.01 1.37", "neighbours": "1 Si at 1.62 Å and 2 La at 2.39 to 2.41 Å", "spin_on_each_atom": {"HSE06": 0.432, "DD-PBE0": 0.452, "r²SCAN": 0.303, "PBEsol": 0.255}, "spin_in_its_sphere_in_HSE06": {"s": 0.007, "p": 0.369}, "isotropic_a_MHz": {"HSE06": -27.1, "DD-PBE0": -27.5, "r²SCAN": -35.0, "PBEsol": -10.8}, "core's_part_of_a_in_HSE06_MHz": 58.8, "axial_b_MHz": {"HSE06": -69.5, "DD-PBE0": -72.6, "r²SCAN": -48.5, "PBEsol": -39.3}, "principal_values_in_HSE06_MHz": [-166, 43.1, 41.6], "axis_of_b_in_HSE06": "0.80 0.00 0.61", "quadrupole_coupling_eQVzz/h_MHz": {"HSE06": -7.82, "DD-PBE0": -8.23, "r²SCAN": -4.83, "PBEsol": -3.83}, "η_in_HSE06": 0.62}, {"nucleus": "¹⁷O", "count": 1, "place_Å": "-3.04 0.00 1.39", "from_the_nearest_atom_with_the_most_spin_Å": 2.44, "neighbours": "1 Si at 1.60 Å, 1 Zr at 2.14 Å and 1 La at 2.53 Å", "spin_on_each_atom": {"HSE06": 0.186, "DD-PBE0": 0.189, "r²SCAN": 0.158, "PBEsol": 0.145}, "spin_in_its_sphere_in_HSE06": {"s": 0.003, "p": 0.166}, "isotropic_a_MHz": {"HSE06": -13.2, "DD-PBE0": -13.2, "r²SCAN": -17.9, "PBEsol": -5.34}, "core's_part_of_a_in_HSE06_MHz": 27.1, "axial_b_MHz": {"HSE06": -31.9, "DD-PBE0": -32.3, "r²SCAN": -26.4, "PBEsol": -23.2}, "principal_values_in_HSE06_MHz": [-77.1, 19.1, 18.2], "axis_of_b_in_HSE06": "0.83 0.00 -0.55", "quadrupole_coupling_eQVzz/h_MHz": {"HSE06": 4.03, "DD-PBE0": 4.05, "r²SCAN": 3.32, "PBEsol": 3.16}, "η_in_HSE06": 0.79}, {"nucleus": "¹⁷O", "count": 1, "place_Å": "0.54 -0.01 -1.30", "from_the_nearest_atom_with_the_most_spin_Å": 2.9, "neighbours": "1 Si at 1.60 Å and 2 La at 2.32 to 2.38 Å", "spin_on_each_atom": {"HSE06": 0.118, "DD-PBE0": 0.113, "r²SCAN": 0.136, "PBEsol": 0.129}, "spin_in_its_sphere_in_HSE06": {"s": 0.002, "p": 0.104}, "isotropic_a_MHz": {"HSE06": -11.5, "DD-PBE0": -11.1, "r²SCAN": -17.8, "PBEsol": -7.69}, "core's_part_of_a_in_HSE06_MHz": 16.8, "axial_b_MHz": {"HSE06": -19.6, "DD-PBE0": -18.9, "r²SCAN": -22.0, "PBEsol": -20.1}, "principal_values_in_HSE06_MHz": [-50.8, 8.11, 8.08], "axis_of_b_in_HSE06": "0.82 0.00 0.57", "quadrupole_coupling_eQVzz/h_MHz": {"HSE06": 2.52, "DD-PBE0": 2.45, "r²SCAN": 2.43, "PBEsol": 2.38}, "η_in_HSE06": 0.6}, {"nucleus": "²⁹Si", "count": 1, "place_Å": "-1.82 0.01 2.43", "from_the_nearest_atom_with_the_most_spin_Å": 1.62, "neighbours": "4 O at 1.60 to 1.62 Å", "spin_on_each_atom": {"HSE06": -0.015, "DD-PBE0": -0.015, "r²SCAN": -0.011, "PBEsol": -0.006}, "spin_in_its_sphere_in_HSE06": {"s": -0.003, "p": -0.008, "d": -0.004}, "isotropic_a_MHz": {"HSE06": 24.4, "DD-PBE0": 25.3, "r²SCAN": 19.0, "PBEsol": 14.6}, "axial_b_MHz": {"HSE06": -0.55, "DD-PBE0": -0.58, "r²SCAN": -0.31, "PBEsol": -0.35}, "principal_values_in_HSE06_MHz": [25.3, 24.7, 23.4], "axis_of_b_in_HSE06": "0.91 0.00 -0.41"}, {"nucleus": "¹⁷O", "count": 1, "place_Å": "3.04 0.00 -1.34", "from_the_nearest_atom_with_the_most_spin_Å": 4.53, "neighbours": "1 Si at 1.61 Å, 1 Zr at 2.09 Å and 1 La at 2.49 Å", "spin_on_each_atom": {"HSE06": 0.051, "DD-PBE0": 0.047, "r²SCAN": 0.069, "PBEsol": 0.069}, "spin_in_its_sphere_in_HSE06": {"s": 0.001, "p": 0.047}, "isotropic_a_MHz": {"HSE06": -4.67, "DD-PBE0": -4.47, "r²SCAN": -7.88, "PBEsol": -2.57}, "core's_part_of_a_in_HSE06_MHz": 7.66, "axial_b_MHz": {"HSE06": -9.04, "DD-PBE0": -8.41, "r²SCAN": -11.7, "PBEsol": -11.2}, "principal_values_in_HSE06_MHz": [-22.8, 4.53, 4.21], "axis_of_b_in_HSE06": "0.79 0.00 -0.61", "quadrupole_coupling_eQVzz/h_MHz": {"HSE06": -3.1, "DD-PBE0": -3.12, "r²SCAN": -2.85, "PBEsol": -2.74}, "η_in_HSE06": 0.44}, {"nucleus": "⁹¹Zr", "count": 1, "place_Å": "-5.09 -0.01 0.77", "from_the_nearest_atom_with_the_most_spin_Å": 4.53, "neighbours": "8 O at 2.08 to 2.32 Å", "spin_on_each_atom": {"HSE06": -0.005, "DD-PBE0": -0.005, "r²SCAN": -0.005, "PBEsol": -0.003}, "spin_in_its_sphere_in_HSE06": {"p": 0.001, "d": -0.006}, "isotropic_a_MHz": {"HSE06": -2.28, "DD-PBE0": -2.72, "r²SCAN": -1.38, "PBEsol": -0.53}, "axial_b_MHz": {"HSE06": -2.78, "DD-PBE0": -2.75, "r²SCAN": -2.6, "PBEsol": -2.6}, "principal_values_in_HSE06_MHz": [-7.84, 0.96, 0.02], "axis_of_b_in_HSE06": "1.00 0.00 -0.06", "quadrupole_coupling_eQVzz/h_MHz": {"HSE06": -22.3, "DD-PBE0": -22.4, "r²SCAN": -22.5, "PBEsol": -22.7}, "η_in_HSE06": 0.25}], "agreement_between_methods": {"about": "Each is against HSE06. The overlap is 1 − Σ|s − s′|/Σ(|s| + |s′|) over all atoms, and is 1 where their spins are the same. The counts and the mean are over the shells above that have a principal value of 5 MHz or more in HSE06, and the mean is of the changes' sizes, in the principal value whose axis lies nearest to that of HSE06's largest. DD-PBE0 has nearly HSE06's share of exact exchange in this host, so their agreement is little test.", "DD-PBE0": {"overlap_of_the_atoms'_spins": 0.98, "shells_with_the_same_sign_of_a": "8 of 8", "same_strongest_shell": true, "mean_change_in_the_largest_principal_value_percent": 3}, "r²SCAN": {"overlap_of_the_atoms'_spins": 0.85, "shells_with_the_same_sign_of_a": "7 of 8", "same_strongest_shell": true, "mean_change_in_the_largest_principal_value_percent": 26}, "PBEsol": {"overlap_of_the_atoms'_spins": 0.79, "shells_with_the_same_sign_of_a": "8 of 8", "same_strongest_shell": true, "mean_change_in_the_largest_principal_value_percent": 25}}, "host_crystal": {"space_group": "I4_1/amd", "primitive_cell_Å": ["3.3114 3.3114 2.9940", "-3.3114 -3.3114 2.9940", "3.3114 -3.3114 -2.9940"], "supercell_matrix": [[-3, -2, -2], [2, 0, -1], [0, -1, 2]], "nearest_image_Å": 13.8}, "run_times": ["a rough start in PBEsol or PBEsol+U, an HSE06 relaxation, and the couplings in HSE06 and then in the three other methods, in VASP (180 atoms): 15,214 s on 16 vCPUs (AMD EPYC)."]}